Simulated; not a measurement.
{"formula": "Pt2TiSn", "space_group": "Cmcm", "property": "orbital make-up of the electronic states", "method": {"name": "r²SCAN, with Löwdin's projections of the states", "program": "our DFT code", "known_error": "In our tests on 61 crystals, our DFT code and VASP agreed within 0.05 eV on a centre and 1 point on a share nine times in ten, but another choice of orbitals often changes a share by 10 to 60% of itself, and typically moves a centre by 0.1 eV, or by 0.3 for an early metal's d and 0.7 for a metal's p."}, "notes": ["Our DFT code projects the states on free atoms' orbitals, made orthogonal by Löwdin's method, and our own script averages over energy, so counts and shares are approximate.", "A shell's centre is the mean energy of the middle 80% of its filled states, over all its element's atoms, and its marks are the means around their 10% and 90% points. Its count includes its share of the bonds, so a formally empty shell has one too.", "Energies are from the Fermi level, and states are counted down to −12 eV, or −17 for Ti 3d, Sn 5s and Sn 5p. A shell may have gaps between its marks, so its centre is a mean and needn't be a level. Weight in a distant band can pull a mark far out, and the centre too.", "Densities of states are of both spins, and are converged to about 5%, except beside narrow peaks and in dips. Those at the Fermi level are averaged over about 0.1 eV, so beside a steep edge they take in its tail.", "The rest of the states lies in shells that aren't named, such as most elements' outer s, or in no orbital, as between the atoms. Most metals' empty p shells aren't projected on, so their neighbours' counts and shares take in part of that weight.", "These states are calculated without spin–orbit coupling, which would split Pt 5d and Sn 5p."], "structure": {"cell": {"a": 3.201, "b": 12.894, "c": 6.794}, "sites": [["Pt", "8f", 0, 0.1047, 0.0389], ["Ti", "4c", 0, 0.4745, 0.25], ["Sn", "4c", 0, 0.7452, 0.25]], "relaxed_in": "r²SCAN", "starting_structure": "a calculated one from the Alexandria database"}, "values": {"filled_shells": {"Pt 5d": {"electrons_per_atom": 9.0, "centre_eV": -3.94, "lower_mark_eV": -5.7, "upper_mark_eV": -1.9}, "Ti 3d": {"electrons_per_atom": 2.7, "centre_eV": -2.74, "lower_mark_eV": -5.6, "upper_mark_eV": -0.3}, "Sn 5s": {"electrons_per_atom": 1.5, "centre_eV": -7.82, "lower_mark_eV": -10.6, "upper_mark_eV": -2.1}, "Sn 5p": {"electrons_per_atom": 2.7, "centre_eV": -4.02, "lower_mark_eV": -7.8, "upper_mark_eV": -0.8}}, "states_at_the_fermi_level_per_eV_per_atom": 0.47, "mean_states_per_eV_per_atom_in_ranges_from_the_fermi_level": {"−1.5 to 0 eV": 0.55, "−0.3 to 0 eV": 0.52, "0 to 0.3 eV": 0.42, "0 to 1.5 eV": 0.95}, "shares_at_the_fermi_level_percent": {"Ti 3d": 46, "Pt 5d": 25, "Sn 5p": 15, "Sn 5s": 3, "the rest": 12}, "states_at_the_fermi_level_per_eV_per_atom_of_its_element": {"Pt 5d": 0.23, "Ti 3d": 0.86, "Sn 5s": 0.059, "Sn 5p": 0.27}}, "ground_state": {"method": "r²SCAN", "program": "our DFT code", "energy_above_hull_meV_per_atom": 109, "magnetic_order": "none"}, "notes_on_the_results": {"notes": ["Within 1.5 eV of the Fermi level the density of states, per eV and atom and averaged over about 0.1 eV, is highest (1.40) at +1.05 eV. Within 1.5 eV of the Fermi level it is lowest (0.39) at −0.65 eV."]}, "run_times": {"this_property": ["Our DFT code, r²SCAN single point with density of states (8 atoms, 726 k-points, 4,410-point k-mesh for the density of states): 92 s on 16 vCPUs (Intel Xeon)."]}}